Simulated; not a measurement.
{"property": "core-level binding energies and their shifts (XPS)", "surface": "amorphous SiO₂ with 4.1 OH per nm²", "species": "AlMe2(OiPr) (isopropoxodimethylaluminium), after a reaction on the surface. It is split into C4H10AlO (bonded to the surface's O) and CH3 (bonded to the surface's Si). Within the adsorbate 1 Al–C bond opened. Within the slab 1 Si–O bond opened.", "structure_from": "r²SCAN+rVV10 in our DFT code relaxed it, after a search with a learned potential. That search was for the whole adsorbate and met this product on the way, so other products may lie lower, and the barrier to it wasn't calculated. In that functional it lies at -2.31 eV from the clean slab and the free adsorbate.", "series": ["Core levels of the products of the adsorption of compounds of Al on amorphous SiO₂ with 4.1 OH per nm², changing the ligands", "Core levels of the products of the adsorption of AlMe2(OiPr) on hydroxylated amorphous oxides, changing the oxide", "Core levels of the products of the adsorption of AlMe2(OiPr) on hydroxylated SiO₂, changing its form and face", "Core levels of the products of the adsorption of AlMe2(OiPr) on the metals, nitrides and oxides that meet in selective deposition, changing the surface", "Core levels of the products of the adsorption of AlMe2(OiPr) on amorphous SiO₂, changing how the surface is ended"], "slab": "The slab was cut from a glass that the learned potential PET-MAD-S 1.6 quenched from the melt, and that r²SCAN+rVV10 relaxed to zero stress. Its lower part is held, and the cut bonds there are capped with H or OH. That potential chose which silanols to condense, and annealed the top, and r²SCAN+rVV10 then chose among several forms. Here its cell has 61 O, 29 Si, 25 H, Al and 5 C in all, on 1.45 nm², which makes 0.69 of the added species per nm². This is one patch of 1.5 nm² of one glass, whose sites differ from each other and from other patches'. It has strained small rings, and hollows about 5 Å deep. The clean face is metastable, as a rearranged form of a slab of 101 atoms lies about 1.6 eV lower in r²SCAN+rVV10.", "definition": "A binding energy is the energy that takes one electron out of that atom's core shell, with the other electrons relaxed and the nuclei held, as in the main line of an X-ray photoelectron spectrum (XPS). It counts from the clean face's vacuum level, with the substrate's own lines held where they are on the clean face, as spectra are aligned in practice. A measured spectrum counts from the sample's Fermi level, and so lies several eV lower, so it's the distances between the lines here, the substrate's included, that compare with one. A shift is this line less the other, so that a positive one is a higher binding energy. Its initial-state part is the change in the depth of the shell's Kohn–Sham level without a hole, and its final-state part is the rest, which is negative where the hole is better screened. Satellites, multiplets and vibrations are left out.", "method": "Plane-wave PAW DFT in VASP 6.6.1, in r²SCAN, HSE06 and PBEsol, all on that one structure, with a cutoff of 450 eV, real-space projectors, Gaussian smearing of 0.05 eV, the Γ point, and the Coulomb kernel cut off across the vacuum. The PAW files are O, Si_GW, H, Al_GW and C. Each energy is the difference of two self-consistent total energies, with and without the hole (ΔSCF). The hole is spherical and has no spin, and the rest of the core is frozen. The runs have no spin. The electron leaves the slab. Our own classical correction turns the thin slab, with a hole in every cell, into a thick solid with one hole. It treats the hole as a charge in a layered dielectric (after Komsa and Pasquarello, Phys. Rev. Lett. 110, 095505, 2013), whose permittivity is the slab's own answer to a field in r²SCAN. With a hole the bands' fillings are held, with few or no empty bands, so VASP's warnings of too few bands and of their order are expected. The energy is minimised until a step gains under 3 meV, or for at most 16 steps (twice, if those still gain over 30), in PBEsol from the ground state's orbitals, and then in each other functional from the last one's. That aims at the state which grows out of the ground state, though where the hole pulls an empty level down, electrons can drift into it. Charges are Bader's, from critic2, and count the hole's own. They're only a rough guide to a shift, since a hole makes its atom's basin swell, and the border between two atoms of one element moves easily. So a species' gain of Bader electrons overstates what the hole draws from the slab, most of all where its atom is bonded to the surface. A bond here is a distance within about 0.4 Å of the sum of two covalent radii. For H that is 0.3 Å, so a line's fragment may be named without an H that bridges to the surface.", "scale": "The calculation gives only differences, so each functional is made to match one measured line of each element, which no shift depends on: Al 2p3/2 at 72.7 eV from the Fermi level in aluminium (as given by Preobrajenski et al., 2021), with HSE06 made to match r²SCAN on AlCl3 gas instead; C 1s at 290.84 eV in CH4 gas (as given by Wang and Chong, 2025); O 1s at 539.9 eV in H2O gas (as given by Ozaki et al., 2016); Si 2p3/2 at 107.1 eV in SiH4 gas (our estimate from the 107.3 eV that Ozaki et al., 2016 give for Si 2p, which we take for the doublet's centre). ", "known_errors": "Our lab check was on OH, water and small molecules on oxides, half of them on TiO₂. r²SCAN missed 14 measured shifts between two lines of one element in one sample by 0.30 eV on average, or 11% of their mean size (HSE06 by 0.31 eV and PBEsol by 0.29 eV), and by 1.1 at most, and had the right sign in 14 of the 14 of 0.2 eV or more. It missed 4 distances between lines of unlike elements by 0.34 eV on average, or 0.16% (HSE06 by 0.26 eV and PBEsol by 0.53 eV), and by 0.5 at most. That met our own marks. It had no case like this one, with such a species on this sort of substrate, so these values' errors may be larger. The scale of Al is set in a metallic crystal, and carries over to other materials less well. On such scales r²SCAN's binding energies of gases were off from measurements by -0.1 to +0.1 eV for Sn, -1.2 to -0.3 eV for Ti, -1.1 to -0.3 eV for Cr, +0.3 to +0.4 eV for Fe and +0.2 to +0.9 eV for Co (at most 0.3%), and no other element was tested. A distance between such a line and another element's has that error too, and shifts between like compounds should be surer. On the molecules by which we chose the PAW files, r²SCAN's shifts differed on average from those of all-electron PySCF, whose whole core relaxes, by 0.15 eV for Al (6%; 6 molecules; 0.09 eV in the final-state part alone), 0.05 eV for C (1%; 10 molecules; 0.03 eV in the final-state part alone), 0.03 eV for O (2%; 8 molecules; 0.05 eV in the final-state part alone) and 0.18 eV for Si (7%; 6 molecules; 0.11 eV in the final-state part alone). In tests on a few insulators and semiconductors, a line moved by 0.03 eV on average and 0.16 at most with the holes twice as far apart, at the same coverage (21 holes, in PBEsol); by 0.03 eV on average and 0.10 at most with a thicker slab (9 holes, in PBEsol); by 0.01 eV on average and 0.08 at most with a finer k-mesh (15 holes, in PBEsol); by 0.03 eV on average and 0.13 at most with a cutoff of 600 eV and exact projectors (9 holes, in r²SCAN). Between our thin slabs of one compound, the distance of the substrate's own lines from each other varies by up to about 0.4 eV (0.7 in SrTiO₃). No shift of a surface species from a free molecule was checked against measurements, and such a one also has the error of the face's vacuum level. The lines are for this coverage, and include the field of the species in the other cells. In three PBEsol tests outside metals, a quarter of the coverage moved a line by 0.14 to 0.37 eV, or 14 to 27% of the species' change to the vacuum level. A line also depends on its structure: bonds 0.02 Å shorter moved one molecule's Hf 4f by 0.22 eV.", "substrate": {"about": "Its own lines are of a hole on one atom near the clean slab's middle, which is only 5 Å under its outermost atoms, moved by their initial-state shifts to the mean of that element's atoms there.", "binding_energy_eV": {"Si 2p3/2": {"r²SCAN": 108.86, "HSE06": 108.91, "PBEsol": 108.59}, "O 1s": {"r²SCAN": 538.2, "HSE06": 538.17, "PBEsol": 538.16}}, "standard_deviation_of_those_atoms'_levels_in_r²SCAN_eV": {"Si": 0.18, "O": 0.16}, "electronic_permittivity_in_the_slab's_middle_in_r²SCAN": 2.3, "change_of_the_vacuum_level_from_the_clean_face's_in_r²SCAN_eV": -0.44}, "lines": [{"line": "Al 2p3/2", "atom": "Al1", "which_is": "Al in C4H10AlO, bonded to O and C, and to O of the surface", "atoms_like_it_with_itself": 1, "bond_lengths_ang": {"O": [1.71], "C": [1.93], "surface O": [1.7]}, "height_over_the_clean_face's_outermost_heavy_atom_ang": 0.5, "binding_energy_eV": {"r²SCAN": 80.29, "HSE06": 80.31, "PBEsol": 80.12}, "shifts": [{"from": "free AlMe2(OiPr)'s Al bonded to O and 2 C", "eV": {"r²SCAN": 0.85, "HSE06": 0.88, "PBEsol": 0.75}, "initial-state_part_in_r²SCAN_eV": 1.52, "final-state_part_in_r²SCAN_eV": -0.67}], "in_r²SCAN": {"bader_charge_without_and_with_the_hole_e": [2.39, 2.63], "species'_gain_of_bader_electrons_with_the_hole": 0.22, "correction_for_the_hole's_images_already_included_eV": 2.41}}, {"line": "C 1s", "atom": "C2", "which_is": "C in CH3, bonded to 3 H, and to Si of the surface", "atoms_like_it_with_itself": 1, "bond_lengths_ang": {"H": [1.09, 1.09, 1.1], "surface Si": [1.85]}, "height_over_the_clean_face's_outermost_heavy_atom_ang": -2.0, "binding_energy_eV": {"r²SCAN": 290.16, "HSE06": 290.22, "PBEsol": 290.12}, "shifts": [{"from": "free AlMe2(OiPr)'s C bonded to 3 H and Al", "eV": {"r²SCAN": 0.58, "HSE06": 0.6, "PBEsol": 0.45}, "initial-state_part_in_r²SCAN_eV": 1.66, "final-state_part_in_r²SCAN_eV": -1.08}], "in_r²SCAN": {"bader_charge_without_and_with_the_hole_e": [-0.76, -1.47], "species'_gain_of_bader_electrons_with_the_hole": 0.22, "correction_for_the_hole's_images_already_included_eV": 2.23}}, {"line": "O 1s", "atom": "O3", "which_is": "O in C4H10AlO, bonded to C and Al", "atoms_like_it_with_itself": 1, "bond_lengths_ang": {"C": [1.44], "Al": [1.71]}, "hydrogen_bonds": ["accepted from O, 1.55 Å from the H"], "height_over_the_clean_face's_outermost_heavy_atom_ang": 0.7, "binding_energy_eV": {"r²SCAN": 537.44, "HSE06": 537.41, "PBEsol": 537.53}, "shifts": [{"from": "the substrate's own line", "eV": {"r²SCAN": -0.77, "HSE06": -0.76, "PBEsol": -0.63}, "initial-state_part_in_r²SCAN_eV": -0.48, "final-state_part_in_r²SCAN_eV": -0.29}, {"from": "free AlMe2(OiPr)'s O bonded to C and Al", "eV": {"r²SCAN": 0.64, "HSE06": 0.66, "PBEsol": 0.61}, "initial-state_part_in_r²SCAN_eV": 1.37, "final-state_part_in_r²SCAN_eV": -0.73}], "in_r²SCAN": {"bader_charge_without_and_with_the_hole_e": [-1.39, -0.79], "species'_gain_of_bader_electrons_with_the_hole": 0.15, "correction_for_the_hole's_images_already_included_eV": 2.46}}, {"line": "C 1s", "atom": "C4", "which_is": "C in C4H10AlO, bonded to 3 H and Al", "atoms_like_it_with_itself": 1, "bond_lengths_ang": {"H": [1.09, 1.09, 1.09], "Al": [1.93]}, "height_over_the_clean_face's_outermost_heavy_atom_ang": 1.4, "binding_energy_eV": {"r²SCAN": 289.62, "HSE06": 289.69, "PBEsol": 289.69}, "shifts": [{"from": "free AlMe2(OiPr)'s C bonded to 3 H and Al", "eV": {"r²SCAN": 0.04, "HSE06": 0.07, "PBEsol": 0.02}, "initial-state_part_in_r²SCAN_eV": 0.76, "final-state_part_in_r²SCAN_eV": -0.72}], "in_r²SCAN": {"bader_charge_without_and_with_the_hole_e": [-0.78, -1.42], "species'_gain_of_bader_electrons_with_the_hole": 0.11, "correction_for_the_hole's_images_already_included_eV": 2.48}}, {"line": "C 1s", "atom": "C5", "which_is": "C in C4H10AlO, bonded to H, O and 2 C", "atoms_like_it_with_itself": 1, "bond_lengths_ang": {"H": [1.09], "O": [1.44], "C": [1.52, 1.52]}, "height_over_the_clean_face's_outermost_heavy_atom_ang": 1.7, "binding_energy_eV": {"r²SCAN": 292.14, "HSE06": 292.21, "PBEsol": 292.14}, "shifts": [{"from": "free AlMe2(OiPr)'s C bonded to H, O and 2 C", "eV": {"r²SCAN": 0.24, "HSE06": 0.27, "PBEsol": 0.2}, "initial-state_part_in_r²SCAN_eV": 0.83, "final-state_part_in_r²SCAN_eV": -0.59}], "in_r²SCAN": {"bader_charge_without_and_with_the_hole_e": [0.55, -0.57], "species'_gain_of_bader_electrons_with_the_hole": 0.1, "correction_for_the_hole's_images_already_included_eV": 2.55}}, {"line": "C 1s", "atom": "C6", "which_is": "C in C4H10AlO, bonded to 3 H and C", "atoms_like_it_with_itself": 2, "bond_lengths_ang": {"H": [1.09, 1.09, 1.09], "C": [1.52]}, "height_over_the_clean_face's_outermost_heavy_atom_ang": 2.0, "binding_energy_eV": {"r²SCAN": 290.31, "HSE06": 290.34, "PBEsol": 290.29}, "shifts": [{"from": "free AlMe2(OiPr)'s C bonded to 3 H and C", "eV": {"r²SCAN": 0.02, "HSE06": 0.04, "PBEsol": -0.03}, "initial-state_part_in_r²SCAN_eV": 0.68, "final-state_part_in_r²SCAN_eV": -0.66}], "in_r²SCAN": {"bader_charge_without_and_with_the_hole_e": [0.01, -1.12], "species'_gain_of_bader_electrons_with_the_hole": 0.09, "range_of_the_like_atoms'_initial-state_shifts_from_this_one_eV": [0.0, 0.13], "correction_for_the_hole's_images_already_included_eV": 2.56}}, {"line": "Si 2p3/2", "atom": "Si7", "which_is": "surface Si bonded to 3 O, and to C of the species", "atoms_like_it_with_itself": 1, "bond_lengths_ang": {"O": [1.62, 1.62, 1.63], "species C": [1.85]}, "height_over_the_clean_face's_outermost_heavy_atom_ang": -3.5, "binding_energy_eV": {"r²SCAN": 108.19, "HSE06": 108.24, "PBEsol": 107.98}, "shifts": [{"from": "the substrate's own line", "eV": {"r²SCAN": -0.67, "HSE06": -0.67, "PBEsol": -0.61}, "initial-state_part_in_r²SCAN_eV": -0.47, "final-state_part_in_r²SCAN_eV": -0.2}], "in_r²SCAN": {"bader_charge_without_and_with_the_hole_e": [3.13, 3.02], "correction_for_the_hole's_images_already_included_eV": 2.16}}, {"line": "O 1s", "atom": "O8", "which_is": "surface O bonded to Si, and to Al of the species", "atoms_like_it_with_itself": 1, "bond_lengths_ang": {"Si": [1.58], "species Al": [1.7]}, "height_over_the_clean_face's_outermost_heavy_atom_ang": -0.2, "binding_energy_eV": {"r²SCAN": 537.55, "HSE06": 537.51, "PBEsol": 537.56}, "shifts": [{"from": "the substrate's own line", "eV": {"r²SCAN": -0.66, "HSE06": -0.66, "PBEsol": -0.6}, "initial-state_part_in_r²SCAN_eV": -0.65, "final-state_part_in_r²SCAN_eV": -0.01}], "in_r²SCAN": {"bader_charge_without_and_with_the_hole_e": [-1.63, -0.89], "correction_for_the_hole's_images_already_included_eV": 2.33}}], "agreement_of_the_functionals": {"shifts_whose_sign_they_agree_on": 7, "shifts_whose_sign_they_disagree_on": 0, "other_shifts_within_0.1_eV_of_zero_in_one_or_more": 2, "their_mean_span": "0.09 eV, or 18% of the shifts' mean size"}, "clean_face's_top_atoms'_binding_energies_in_r²SCAN_eV": ["O bonded to H and Si, 0.0 Å deep: 537.80", "O bonded to H and Si, 0.4 Å deep: 538.92", "Si bonded to 4 O, 1.7 Å deep: 108.88", "O bonded to 2 Si, 2.8 Å deep: 538.15"], "structure": {"about": "In Å, with z along the outward normal. The atoms with lines are numbered, and the rest of the species and the slab's nearest atoms follow.", "cell_ang": [[12.048, 0.0, 0.0], [-0.184, 12.041, 0.0], [0.0, 0.0, 24.0]], "atoms": ["Al1 0.00 0.00 0.00", "C2 0.37 -0.88 -2.50", "O3 -1.49 -0.81 0.27", "C4 1.67 -0.40 0.87", "C5 -1.97 -1.73 1.26", "C6 -0.94 -2.81 1.55", "Si7 1.44 -1.00 -4.01", "O8 -0.26 1.52 -0.72", "H -0.31 -0.04 -2.63", "H 1.11 -0.71 -1.70", "H -0.19 -1.79 -2.30", "H 2.50 0.19 0.46", "H 1.94 -1.46 0.76", "H 1.63 -0.19 1.94", "C -2.37 -0.96 2.50", "H -2.81 -1.63 3.24", "H -3.09 -0.18 2.26", "H -1.49 -0.49 2.95", "H -2.85 -2.20 0.82", "H -0.63 -3.31 0.63", "H -0.06 -2.39 2.04", "H -1.37 -3.57 2.21", "H -2.46 -0.76 -0.94", "Si -0.42 2.79 -1.64", "O 0.60 -1.42 -5.33", "O 2.11 0.46 -4.25", "O 2.61 -2.10 -3.76", "O -0.48 -4.10 -1.87", "O -3.01 -0.89 -1.77", "H -3.06 -2.70 -1.68", "O -0.07 2.45 -3.19", "O -1.84 -0.69 -4.62", "O -3.04 -3.62 -1.36", "O 1.97 -3.18 -1.44", "O -1.90 3.44 -1.53", "O 0.58 4.00 -1.14", "Si -0.97 -1.75 -5.49", "H 1.52 3.82 -1.22", "Si 3.21 -2.81 -2.41", "Si 3.59 1.04 -4.52", "Si 1.07 -4.52 -1.75", "O -1.25 -3.22 -4.92", "O 1.35 -5.52 -0.52", "Si -2.00 -4.70 -1.92", "O 4.22 -1.72 -1.77", "O -2.18 -5.97 -0.94"]}, "run_times": ["the ground state of a slab in VASP, in PBEsol and then r²SCAN and then HSE06, with its answer to a field (121 atoms): 1,759 s on 16 vCPUs (AMD EPYC).", "a core hole of a slab in VASP, in PBEsol and then r²SCAN and then HSE06, 8 runs (121 atoms): 412 to 918 s each on 16 vCPUs (AMD EPYC, Intel Xeon)."]}